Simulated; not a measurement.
{"formula": "HgAsP", "space_group": "R3m", "property": "electronic permittivity and Born charges", "method": {"name": "HSE06 perturbation theory, with the ions held, on the structure from r²SCAN+rVV10", "program": "dft", "known_error": "In our tests of HSE06 on 19 crystals without moments, the electronic permittivity was typically 2% from the measured one, and at worst 35% too low."}, "notes": ["Those differ slightly, which adds to the error of any difference between the runs, and can by itself fail a check.", "The indices and the reflectance, at normal incidence, hold well below the gap and above the vibrations, and the polarisability is by Clausius and Mossotti's relation. A single permittivity is a mean over directions, and the single index and the reflectance follow from the mean electronic permittivity. The principal indices are listed lowest first, and the birefringence is their spread.", "Tensors have x along a and y in the plane of a and b, and a Born tensor is that of the atom at its site's listed position, with a row for each direction of the field.", "The structure's stability wasn't tested in HSE06.", "The values leave out spin–orbit coupling.", "The remaining notes are on the crystal's structure and ground state.", "Without spin–orbit coupling, a narrow gap in r²SCAN+rVV10 of a compound of Sb, Te, Hg or Tl can be too wide as well as too narrow."], "caution": "Some of these results are doubtful; see the notes after them.", "values": {"electronic_permittivity": 13.3, "refractive_index": 3.64, "principal_refractive_indices": [3.212, 3.839, 3.839], "birefringence": 0.627, "reflectance_below_the_gap": 0.324, "electronic_polarisability_Å3_per_formula_unit": 14.3, "electronic_permittivity_tensor": [[14.7, 0, 0], [0, 14.7, 0], [0, 0, 10.3]], "born_charges_e": [{"site": "Hg", "mean": 0.12, "tensor": [[0.21, 0, 0], [0, 0.21, 0], [0, 0, -0.06]]}, {"site": "As", "mean": 0.34, "tensor": [[0.44, 0, 0], [0, 0.44, 0], [0, 0, 0.13]]}, {"site": "P", "mean": -0.46, "tensor": [[-0.65, 0, 0], [0, -0.65, 0], [0, 0, -0.07]]}]}, "structure": {"cell": {"a": 3.413, "c": 22.104}, "sites": [["Hg", "3a", 0, 0, 0], ["As", "3a", 0, 0, 0.1948], ["P", "3a", 0, 0, 0.4689]], "relaxed_in": "r²SCAN+rVV10", "starting_structure": "a calculated one from the Alexandria database"}, "ground_state": {"method": "r²SCAN+rVV10", "program": "dft", "energy_above_hull_meV_per_atom": 63, "magnetic_order": "none"}, "notes_on_the_results": {"notes": ["The field's first k-mesh was too coarse, so HSE06's response is from a finer one.", "Where the gap without exact exchange is narrow or closed, as it is here, HSE06's electronic permittivity can be far off.", "The remaining notes are on the crystal's structure and ground state.", "The crystal's relaxation began in space group Cm with 3 atoms in the primitive cell, and ended within 0.03 Å of the higher symmetry of space group R3m."]}, "run_times": {"this_property": ["HSE06 single point (3 atoms, 120 k-points): 10 s on 16 vCPUs (Intel Xeon Platinum 8488C).", "HSE06 DFPT permittivity and Born charges with their ground state (3 atoms, 120 k-points): 18 min on 16 vCPUs (AMD EPYC 9R45).", "HSE06 DFPT permittivity and Born charges with their ground state (3 atoms, 400 k-points, 3,200-point non-uniform k-mesh for the field's response in a reduced basis, 32-point k-mesh for the exact exchange in that response): 27 min on 32 vCPUs (Intel Xeon).", "r²SCAN DFPT permittivity and Born charges with their ground state (3 atoms, 120 k-points): 68 s on 4 vCPUs (Intel Xeon 6975P-C).", "r²SCAN DFPT permittivity and Born charges with their ground state (3 atoms, 288 k-points, 15×15×15 k-mesh for the density and further k-points of its own for the field's response): 9.5 min on 4 vCPUs (AMD EPYC 7R43).", "Together these used 20 vCPU-hours."]}}